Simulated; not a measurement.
{"formula": "TbZnPO", "space_group": "R-3m", "property": "band gap", "method": {"name": "HSE06, without phonons or spin–orbit coupling", "program": "our DFT code", "known_error": "In our tests on six semiconductors with 4f electrons in the core, HSE06's gap was narrower than the measured one, mostly an edge of absorption, by 0.35 eV on average and by up to 0.6."}, "notes": ["Real 4f levels can lie within the gap, and absorb light below it.", "Coordinates of k are in the reciprocal axes of the conventional cell.", "The remaining notes are on the crystal's structure and ground state.", "Tb is calculated as trivalent, with its 4f electrons held in the core, so their moment and levels are left out. Its PAW file is pslibrary's, regenerated with an added f projector that was set by agreement with VASP."], "caution": "The crystal's structure or ground state is in some doubt; see the notes after the results.", "values": {"band_gap_eV": 2.03, "gap_type": "indirect", "valence_top_at": "zone-boundary point k = (0, 0, 1.5)", "conduction_bottom_at": "Γ", "least_direct_gap_eV": 2.09, "least_direct_gap_at": "Γ"}, "structure": {"cell": {"a": 3.885, "c": 30.356}, "sites": [["Tb", "6c", 0, 0, 0.12], ["Zn", "6c", 0, 0, 0.3037], ["P", "6c", 0, 0, 0.3875], ["O", "6c", 0, 0, 0.1946]], "relaxed_in": "r²SCAN", "starting_structure": "a calculated one, made by putting other elements into a structure from the Materials Project or the Crystallography Open Database and relaxing it with the learned potential PET-OMat"}, "ground_state": {"method": "r²SCAN", "program": "our DFT code", "energy_above_hull_meV_per_atom": 0, "band_gap_eV": 1.53, "magnetic_order_without_4f_moments": "none"}, "notes_on_the_results": {"notes": ["The remaining notes are on the crystal's structure and ground state.", "Learned potentials relaxed some other structures of this formula and put them higher, and DFT didn't calculate them, so one may still be lower.", "Tb's filled 4f level can really lie above the anions' bands, and narrow the gap greatly. Tb₂O₃'s measured optical gap is 3.8 eV (quoted by Gillen et al., arXiv:1208.0503), while in our test HSE06 gave 5.1 with Tb's 4f shell frozen."]}, "run_times": {"this_property": ["Our DFT code, HSE06 single point with band energies (8 atoms, 100 k-points, bands at 3 k-points): 41 s on 16 vCPUs (Intel Xeon)."]}}